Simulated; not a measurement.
{"formula": "CaScPd2As2", "space_group": "P6_3/mmc", "property": "optical response and colour of a metal", "method": {"name": "r²SCAN", "program": "dft", "known_error": "In our tests on 21 metals, its reflectance near 633 nm missed the measured one by 4 percentage points in the median, but by 19 to 28 in copper, TiN and AuAl₂, and in an earlier test by 38 in VN."}, "notes": ["The spectrum is that of independent particles, without local fields or spin–orbit coupling. The free electrons' damping isn't calculated, but taken as 0.1 eV. The transitions between bands are smeared by 0.1 eV, and their lifetimes, which would smooth peaks and dips, are left out.", "A reflectance is a flat surface's at normal incidence, and the colour is that of its mirror reflection in daylight. They and ε are means over polarisations. The film is free-standing and has that mean ε, and the sunlight is AM1.5G. The sphere is far smaller than the wavelength, and a value for a range is a mean over photon energy.", "The lowest plasmon is taken as the first energy at which ε₁ rises through zero with an ε₂ under 2, or under 5 if that zero is sharp. The strongest peak of energy loss can lie far higher. Over 8 eV ε₁ often grazes zero, so the plasmon can be many eV wide, and another zero could have counted. Its energy hasn't been tested against measurement."], "values": {"unscreened_plasma_energy_of_free_electrons_eV": 3.88, "least_unscreened_plasma_energy_over_polarisations_eV": 3.4, "polarisation_of_plasmon_and_onset": "along c", "lowest_plasmon_eV": 11.78, "interband_onset_eV": null, "reflectance_percent": {"450 nm": 40, "550 nm": 38, "633 nm": 38, "650 nm": 39}, "permittivity_at_633_nm": {"ε1": 8.4, "ε2": 9.7}, "interband_ε2": {"0.5 eV": 18, "0.75 eV": 8.0, "1 eV": 7.6, "1.25 eV": 6.9, "1.5 eV": 8.4, "2 eV": 9.8, "3 eV": 11, "5 eV": 7.3}, "colour_CIELAB": {"L*": 68, "a*": 0, "b*": -3, "C*": 3}, "sunlight_absorbed_by_an_opaque_piece_percent": 58, "daylight_through_a_10_nm_film_percent": 36, "width_of_hyperbolic_range_eV": 0.0, "absorption_of_a_small_sphere_in_water_um2_per_um3": {"400 to 700 nm": 13, "700 to 1350 nm": 9.0}, "mean_interband_ε2_from_800_to_2500_nm": 8.9}, "structure": {"cell": {"a": 4.32, "c": 14.191}, "sites": [["Ca", "2b", 0, 0, 0.25], ["Sc", "2a", 0, 0, 0], ["Pd", "4f", "1/3", "2/3", 0.0942], ["As", "4f", "1/3", "2/3", 0.6164]], "relaxed_in": "r²SCAN", "starting_structure": "a calculated one, made by putting other elements into a structure from the Materials Project or the Crystallography Open Database and relaxing it with the learned potential PET-OMat"}, "ground_state": {"method": "r²SCAN", "program": "dft", "energy_above_hull_meV_per_atom": 48, "magnetic_order": "none"}, "notes_on_the_results": {"notes": ["The free electrons' plasma energy is 3.88 eV (3.4 across c and 4.7 along c). The plasmon is given for light polarised along c, where the crystal conducts best. That polarisation's ε₁ first rises through zero at 1.25 eV, but with an ε₂ of 6.2 that is too damped to count as a plasmon. The lowest zero that is sharp, or has little loss, is the plasmon at 11.78 eV.", "Up to 8 eV, the mean ε₂ of the transitions between bands has local peaks of 18 at 0.5 eV, 13 at 2.6 eV and 7.1 at 7.4 eV. For light polarised along c, the ε₂ of the transitions between bands is already over 1 at 0.3 eV, the lowest energy that is looked at, so no onset is given. A clear window, in which it stays under 1 just above the plasmon, is looked for only where the plasmon lies under 5 eV.", "At 633 nm, depending on the polarisation, it reflects 39% across c and 36% along c, a contrast of 3 points.", "Between 0.5 and 5 eV, a small sphere of it in water absorbs with its most prominent peak at 1.16 eV, where its cross-section for each volume is 12 μm² per μm³ and ε is −3.3 + 6.1i for the polarisation that absorbs most. By 5 eV that cross-section has risen further, to 54. The sphere's plasmon needs ε₁ near −3.5 and a small ε₂.", "From 4.20 eV to 4.89 eV, ε₁ is negative for one polarisation and positive for another, and that is the widest of several such stretches. But to count as hyperbolic it has to be larger in size than ε₂ in both, and no such range is 0.05 eV wide. Within that stretch it comes nearest at 4.65 eV, where ε is 1.1 + 9.7i across c and −0.82 + 6.8i along c."]}, "run_times": {"this_property": ["r²SCAN single point with independent-particle optics (12 atoms, 300 k-points, 195 bands, k·p interpolation between the k-points): 1.9 min on 4 vCPUs (AMD EPYC)."]}}